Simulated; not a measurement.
{"formula": "La7ZnCl12", "space_group": "R-3", "property": "Bader charges", "method": {"name": "r²SCAN+rVV10, with Bader's analysis of the density", "program": "our DFT code", "known_error": "In our tests on over 100 crystals, our DFT code's and VASP's mean charges of an element differed by 0.01 e in the median, and by about 0.3 e at most, in perchlorates, where our DFT code's match a calculation with all the electrons."}, "notes": ["Sites are numbered by element in the order of the structure's list, and are given only where an element's atoms differ by 0.05 e or more.", "A Bader charge is not an oxidation state: in a salt it's usually smaller, and in an alloy it also counts how the atoms share the space.", "Our own script averages the atoms' charges, and gives any maximum of the density on a bond between two like atoms of a non-metal or metalloid to those atoms.", "The remaining notes are on the crystal's structure and ground state.", "r²SCAN+rVV10 can choose the wrong magnetic order, or give one to a crystal that really has none."], "caution": "The crystal's structure or ground state is in some doubt; see the notes after the results.", "structure": {"cell": {"a": 15.592, "c": 8.576}, "sites": [["La", "3a", 0, 0, 0], ["La", "18f", 0.0409, 0.1725, 0.2979], ["Zn", "3b", 0, 0, 0.5], ["Cl", "18f", 0.0416, 0.5895, 0.1584], ["Cl", "18f", 0.0457, 0.1914, 0.8594]], "relaxed_in": "r²SCAN+rVV10", "starting_structure": "a calculated one from the Alexandria database"}, "values": {"mean_charges_e": {"La": 1.6, "Zn": -1.88, "Cl": -0.78}, "charges_of_unlike_sites_e": {"La1": 0.9, "La2": 1.71}, "mean_basin_volumes_Å3": {"La": 23.7, "Zn": 32.3, "Cl": 32.7}}, "ground_state": {"method": "r²SCAN+rVV10", "program": "our DFT code", "energy_above_hull_meV_per_atom": 76, "magnetic_order": "antiferromagnetic"}, "notes_on_the_results": {"notes": ["The remaining notes are on the crystal's structure and ground state.", "In r²SCAN+rVV10, a gap as narrow as this crystal's is often half the real one, or less."]}, "run_times": {"this_property": ["Our DFT code, r²SCAN+rVV10 single point with Bader charges (40 atoms, 108 k-points, spin-polarised): 18 min on 16 vCPUs (Intel Xeon)."]}}